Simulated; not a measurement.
{"formula": "LiCa3Bi2H", "space_group": "Pnma", "property": "electric field gradients and quadrupole couplings", "method": {"name": "r²SCAN+rVV10", "program": "dft", "known_error": "In our tests on 74 crystals, 83 quadrupole couplings of various elements lay typically 10% from the measured ones, and within 25% four times in five, though small ones can be far off."}, "notes": ["The gradients are for atoms at rest. Vzz is the tensor's principal value of largest size. A coupling is the size of eQVzz/h, for the isotope's tabulated quadrupole moment Q (Stone, IAEA, INDC(NDS)-0833, 2021, and for Bi arXiv:2503.19488). A site's number counts its element's sites in the structure's order. The gradients are calculated with harder PAW data than usual, which can change the gradients at elements other than Bi by about a tenth.", "Spin–orbit coupling is left out, which can move the gradients at and beside Bi. In our tests it moved some heavy elements' by next to nothing, and Bi's in Bi₂Se₃ by over half.", "Our tests had no ²H.", "The remaining notes are on the crystal's structure and ground state.", "Without spin–orbit coupling, the gap in r²SCAN+rVV10 of a compound of Pb, Bi or Po can be far wider than the real one, as it is in PbTe and Bi₂Te₃.", "With spin–orbit coupling a gap in r²SCAN+rVV10 is usually too narrow, so it needn't be nearer the real one than the gap without."], "caution": "Some of these results are doubtful; see the notes after them.", "values": {"sites": {"Li": {"Vzz_1e21_V_per_m2": 0.114, "asymmetry": 0.4, "isotope": "7Li", "quadrupole_coupling_size_MHz": 0.11, "highest_NQR_line_MHz": 0.057}, "Ca1": {"Vzz_1e21_V_per_m2": -0.77, "asymmetry": 0.01, "isotope": "43Ca", "quadrupole_coupling_size_MHz": 0.757, "highest_NQR_line_MHz": 0.162}, "Ca2": {"Vzz_1e21_V_per_m2": -1.15, "asymmetry": 0.78, "isotope": "43Ca", "quadrupole_coupling_size_MHz": 1.14, "highest_NQR_line_MHz": 0.228}, "Ca3": {"Vzz_1e21_V_per_m2": 0.8, "asymmetry": 0.5, "isotope": "43Ca", "quadrupole_coupling_size_MHz": 0.792, "highest_NQR_line_MHz": 0.165}, "Bi1": {"Vzz_1e21_V_per_m2": 9.87, "asymmetry": 0.3, "Vzz_axis": "at 82° to its shortest bond (to Li)", "isotope": "209Bi", "quadrupole_coupling_size_MHz": 101, "highest_NQR_line_MHz": 16.7}, "Bi2": {"Vzz_1e21_V_per_m2": 5.1, "asymmetry": 0.49, "Vzz_axis": "at 71° to its shortest bond (to Li)", "isotope": "209Bi", "quadrupole_coupling_size_MHz": 52.0, "highest_NQR_line_MHz": 8.5}, "H": {"Vzz_1e21_V_per_m2": 0.042, "asymmetry": 0.86, "isotope": "2H", "quadrupole_coupling_size_MHz": 0.0029, "highest_NQR_line_MHz": 0.0028}}}, "structure": {"cell": {"a": 12.224, "b": 4.594, "c": 12.385}, "sites": [["Li", "4c", 0.1318, 0.25, 0.1374], ["Ca", "4c", 0.0593, 0.25, 0.375], ["Ca", "4c", 0.2216, 0.25, 0.7136], ["Ca", "4c", 0.3595, 0.25, 0.4363], ["Bi", "4c", 0.3171, 0.25, 0.012], ["Bi", "4c", 0.4868, 0.25, 0.6769], ["H", "4c", 0.2309, 0.25, 0.2803]], "relaxed_in": "r²SCAN+rVV10", "starting_structure": "a guess, made by putting other elements into another crystal's structure, and relaxing or resizing it with learned potentials"}, "ground_state": {"method": "r²SCAN+rVV10", "program": "dft", "energy_above_hull_meV_per_atom": 0, "magnetic_order": "none"}, "notes_on_the_results": {"notes": ["By Löwdin's projections, Bi1's p orbital along the axis of Vzz holds 1.42 electrons, and the two across it 1.45 each on average; Bi2's p orbital along the axis of Vzz holds 1.47 electrons, and the two across it 1.47 each on average. These counts move charge from anions to cations, so they compare only between sites with like neighbours, and to about 0.03 electron. In our tests an imbalance of under 0.2 electron followed the gradient poorly.", "Where the asymmetry is near 1, Vzz's sign and axis say little."]}, "run_times": {"this_property": ["r²SCAN+rVV10 single point with electric field gradients (28 atoms, 72 k-points, 800 eV cutoff): 39 s on 16 vCPUs (AMD EPYC).", "r²SCAN+rVV10 single point (28 atoms, 72 k-points): 38 s on 16 vCPUs (Intel Xeon).", "Together these used 21 vCPU-minutes."]}}